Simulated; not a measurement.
{"material": "amorphous Hf₀.₈Mg₀.₂O₁.₈ on monolayer MoSe₂", "family": "amorphous insulators on monolayer channels", "design": {"channel": "MoSe2", "host": "Hf", "guest": "Mg", "share": 0.2, "nitrogen": 0}, "what": "one periodic stack of amorphous Hf₀.₈Mg₀.₂O₁.₈ and monolayer MoSe₂, with two interfaces", "formula": "Hf36Mg9Mo12H8O85Se24", "method": "A stack is periodic, with one perfect trigonal prismatic sheet of 12 formula units between the two faces of a film of the insulator. The film was melted and quenched alone by the learned potential PET-MAD, with every mass set to 25 u, and four hydrogens on each face, which extra anions balance (two H₂O in an oxide). Restraints kept it within 21 Å, the anions apart, and each hydrogen on an anion near its face. That potential, with D3's dispersion, laid the sheet on the film and set the stack's height. Then r²SCAN+rVV10 relaxed its atoms for up to about eight steps at Γ, and r²SCAN at one other k-point lined up the sheet and the film's middle by the potentials at their atoms. The insulator's edges are medians over 6 cells of the glass alone, which PET-MAD quenched and r²SCAN relaxed. They are from PBE0 with 1/ε∞ of exact exchange, in one snapshot of PET-MAD's zero-point and 300 K vibrations. The sheet is cut from the 2H crystal, as r²SCAN+rVV10 relaxes that. Its edges are the free sheet's in HSE06, each moved as spin–orbit coupling moves r²SCAN's. The code is our DFT code, but for the crystal, the spin–orbit shifts and the glass's ε∞, which are VASP's.", "check_against_measurements": {"summary": "This method failed its check, against 20 barriers for holes by photoemission on MoS₂ and WS₂ of one or more layers. A change of insulator was 1.31 eV off (root mean square), where 0.5 was allowed and predicting no change gives 1.28. The values were 1.0 eV off, and the worst, one each of TiO₂ and ZnO, 2.5 eV. Three changes of channel on silica were 0.95 eV off, against 0.57. Six conduction edges by internal photoemission were from 0.4 eV too low to 1.4 eV too high. These figures are from before hydrogen was tethered to the anions in the melt. The channel's gap, which the barrier for electrons subtracts, is unchecked, as are the density, the permittivity and the bonds.", "properties": {}}, "caveats": ["The barriers rest on the dipoles of the film's faces, which the potential and the assumed amount of hydrogen set, and the standard errors leave that out. The potential feels no long-range field, and nothing keeps a film unpolarised. So a stack's barriers are for the film's middle, between faces whose own can differ by 2 eV. An insulator that is grown on a sheet may meet it quite differently, and its screening of the sheet's gap isn't included.", "A stack has a gap if r²SCAN gives it over 0.3 eV at its one k-point. The others are averaged in, and the mean is unsound if they are the majority.", "By our own rule, a cell is partly crystallised if its cations' strongest Bragg peak is over half a perfect crystal's. Glassy ones have 0.15 to 0.4 of it, and some lie between.", "The hybrid's gaps of these glasses can miss those of real films by about 2 eV either way. Silica's is 9.9 eV against a measured 8.9 (Afanas'ev and Stesmans, 2000).", "The quick quench leaves defects in some films, such as molecules of water, or silicon with under four anions."], "this_stack": {"electron_barrier_ev": 1.828, "hole_barrier_ev": 2.561, "r2scan_gap_at_one_k_point_ev": 1.999}, "mean_of_all_stacks": {"electron_barrier_ev": 2.124, "hole_barrier_ev": 2.266, "percent_with_a_gap": 100.0}, "partly_crystallised": false, "strongest_bragg_peak_of_the_cations": 0.357, "closest_pair_across_without_hydrogen": {"atoms": "Se–O", "angstrom": 3.04}, "hydrogens_on_no_anion": 0, "oxygens_with_two_or_more_hydrogens": 0, "quench_ps": 14.1, "structure_from_learned_potential": {"lattice_angstrom": [[11.46, 0.0, 0.0], [-5.73, 9.924, 0.0], [0.0, 0.0, 25.66]], "sites_fractional": [["Mo", 0.1736, 0.688, 0.0612], ["Se", 0.84, 0.355, 0.9957], ["Se", 0.8383, 0.3529, 0.1244], ["Mo", 0.3414, 0.0207, 0.0611], ["Se", 0.0074, 0.6876, 0.9968], ["Se", 0.0062, 0.6869, 0.1257], ["Mo", 0.1729, 0.1879, 0.0613], ["Se", 0.8402, 0.8537, 0.9966], ["Se", 0.8405, 0.8553, 0.1257], ["Mo", 0.3399, 0.5221, 0.0617], ["Se", 0.0067, 0.1874, 0.9963], ["Se", 0.0057, 0.1881, 0.1253], ["Mo", 0.507, 0.8541, 0.0608], ["Se", 0.1736, 0.5218, 0.9966], ["Se", 0.1722, 0.5208, 0.1253], ["Mo", 0.5066, 0.3547, 0.0612], ["Se", 0.1748, 0.0209, 0.9975], ["Se", 0.1737, 0.0209, 0.1255], ["Mo", 0.6731, 0.6885, 0.0617], ["Se", 0.3393, 0.3562, 0.9977], ["Se", 0.3396, 0.3543, 0.126], ["Mo", 0.84, 0.0207, 0.0607], ["Se", 0.5064, 0.687, 0.9967], ["Se", 0.5067, 0.6888, 0.126], ["Mo", 0.6736, 0.1871, 0.0601], ["Se", 0.3402, 0.854, 0.9964], ["Se", 0.3408, 0.8544, 0.1256], ["Mo", 0.8398, 0.5209, 0.0609], ["Se", 0.5071, 0.1884, 0.9964], ["Se", 0.508, 0.1878, 0.1252], ["Mo", 0.0065, 0.8537, 0.0613], ["Se", 0.6728, 0.5229, 0.9976], ["Se", 0.6734, 0.5209, 0.1259], ["Mo", 0.0059, 0.3543, 0.0605], ["Se", 0.6736, 0.0202, 0.9959], ["Se", 0.6736, 0.0213, 0.1249], ["O", 0.3784, 0.372, 0.8126], ["Hf", 0.7862, 0.8161, 0.4049], ["Hf", 0.1764, 0.0417, 0.6372], ["Mg", 0.2055, 0.6372, 0.3708], ["O", 0.5926, 0.596, 0.5563], ["Hf", 0.8749, 0.9888, 0.6589], ["O", 0.7001, 0.6333, 0.8208], ["O", 0.4661, 0.2964, 0.5288], ["O", 0.1939, 0.5018, 0.3136], ["O", 0.6916, 0.2802, 0.6802], ["Hf", 0.8125, 0.1236, 0.3716], ["O", 0.2342, 0.9149, 0.8509], ["O", 0.8019, 0.4122, 0.4191], ["O", 0.8541, 0.185, 0.4439], ["O", 0.6302, 0.5824, 0.7227], ["O", 0.3586, 0.9018, 0.4993], ["O", 0.8459, 0.6749, 0.5771], ["O", 0.9406, 0.3158, 0.5316], ["Mg", 0.6955, 0.2003, 0.7872], ["O", 0.4616, 0.7314, 0.5066], ["O", 0.4911, 0.9411, 0.6493], ["O", 0.5331, 0.0529, 0.7388], ["Hf", 0.2149, 0.3697, 0.3612], ["O", 0.6518, 0.4227, 0.313], ["Hf", 0.5714, 0.4987, 0.3682], ["O", 0.9348, 0.6295, 0.4832], ["Hf", 0.1543, 0.7445, 0.4977], ["O", 0.7786, 0.6406, 0.3769], ["O", 0.178, 0.5775, 0.5053], ["Hf", 0.0865, 0.4717, 0.5733], ["O", 0.9179, 0.7265, 0.8828], ["Hf", 0.6495, 0.8087, 0.5251], ["Hf", 0.7132, 0.7633, 0.7578], ["O", 0.176, 0.5267, 0.784], ["O", 0.6698, 0.8791, 0.4476], ["O", 0.5052, 0.3012, 0.392], ["Hf", 0.4926, 0.8435, 0.7195], ["O", 0.7949, 0.2617, 0.3268], ["O", 0.5795, 0.1694, 0.5937], ["O", 0.3639, 0.234, 0.8961], ["O", 0.8286, 0.1369, 0.6465], ["Mg", 0.661, 0.0512, 0.6032], ["O", 0.0171, 0.7111, 0.7918], ["O", 0.0719, 0.088, 0.6961], ["O", 0.3925, 0.4703, 0.4071], ["O", 0.8169, 0.1504, 0.8351], ["Hf", 0.8354, 0.5459, 0.8449], ["O", 0.6069, 0.0445, 0.386], ["O", 0.8946, 0.266, 0.7536], ["Hf", 0.9506, 0.8767, 0.5515], ["O", 0.8216, 0.7983, 0.6873], ["O", 0.9888, 0.0338, 0.4931], ["Hf", 0.784, 0.2991, 0.48], ["O", 0.5923, 0.1362, 0.4845], ["Hf", 0.0291, 0.3628, 0.8194], ["O", 0.1428, 0.7306, 0.4212], ["O", 0.9382, 0.4526, 0.8507], ["Hf", 0.9639, 0.6468, 0.6363], ["O", 0.0073, 0.5677, 0.3429], ["O", 0.107, 0.894, 0.5096], ["O", 0.5308, 0.7191, 0.6665], ["O", 0.1009, 0.4163, 0.653], ["O", 0.2974, 0.4139, 0.7216], ["Mg", 0.3628, 0.5313, 0.7849], ["O", 0.7398, 0.5199, 0.6485], ["Hf", 0.1322, 0.6636, 0.7452], ["O", 0.2828, 0.2285, 0.6123], ["O", 0.7565, 0.8469, 0.5981], ["Mg", 0.8992, 0.1314, 0.5111], ["Hf", 0.9119, 0.3349, 0.6805], ["Hf", 0.4869, 0.117, 0.668], ["O", 0.3147, 0.4019, 0.5001], ["O", 0.0637, 0.035, 0.8836], ["O", 0.599, 0.5051, 0.4526], ["Hf", 0.3308, 0.5372, 0.6624], ["Hf", 0.4325, 0.0975, 0.5304], ["Hf", 0.9881, 0.4043, 0.3059], ["O", 0.172, 0.4742, 0.4129], ["O", 0.6019, 0.6978, 0.3641], ["O", 0.6766, 0.433, 0.8891], ["Hf", 0.5153, 0.3227, 0.848], ["O", 0.7113, 0.0031, 0.539], ["Hf", 0.2082, 0.2289, 0.8582], ["Hf", 0.0271, 0.866, 0.8345], ["O", 0.3022, 0.6889, 0.6884], ["Mg", 0.656, 0.2855, 0.3616], ["O", 0.1361, 0.3458, 0.8779], ["O", 0.8386, 0.9688, 0.36], ["Hf", 0.6626, 0.6534, 0.6374], ["O", 0.7304, 0.9468, 0.7294], ["O", 0.4731, 0.4818, 0.6402], ["O", 0.1246, 0.6724, 0.5851], ["O", 0.5112, 0.1526, 0.8261], ["O", 0.0135, 0.2536, 0.3413], ["O", 0.3938, 0.4143, 0.3164], ["Mg", 0.8918, 0.0755, 0.7798], ["Mg", 0.2769, 0.8169, 0.6323], ["Hf", 0.5137, 0.9155, 0.444], ["O", 0.2037, 0.2075, 0.4102], ["O", 0.2327, 0.0998, 0.7978], ["Hf", 0.326, 0.5665, 0.4632], ["Mg", 0.7178, 0.3612, 0.604], ["Hf", 0.9365, 0.6254, 0.4034], ["O", 0.3129, 0.1071, 0.4708], ["O", 0.9872, 0.8552, 0.4074], ["O", 0.9503, 0.5225, 0.7089], ["Hf", 0.6519, 0.4229, 0.7177], ["O", 0.1245, 0.764, 0.6832], ["O", 0.0958, 0.2196, 0.7891], ["Hf", 0.2452, 0.2225, 0.7375], ["Hf", 0.7351, 0.5679, 0.5099], ["O", 0.291, 0.0453, 0.704], ["Hf", 0.1162, 0.0223, 0.446], ["O", 0.7043, 0.3955, 0.7889], ["O", 0.3282, 0.0113, 0.6043], ["O", 0.4642, 0.275, 0.7172], ["O", 0.0072, 0.0425, 0.5983], ["O", 0.5165, 0.7227, 0.7736], ["O", 0.2808, 0.4962, 0.5865], ["O", 0.0512, 0.8542, 0.6128], ["O", 0.3238, 0.8309, 0.7661], ["O", 0.9707, 0.4106, 0.2307], ["Hf", 0.3978, 0.3099, 0.4519], ["O", 0.8908, 0.9002, 0.7964], ["Hf", 0.3558, 0.0156, 0.7827], ["O", 0.3887, 0.7394, 0.4088], ["O", 0.7357, 0.4016, 0.5311], ["Hf", 0.3931, 0.3974, 0.571], ["O", 0.9145, 0.4494, 0.6122], ["O", 0.7943, 0.7739, 0.4911], ["H", 0.4001, 0.3958, 0.2804], ["H", 0.7289, 0.4812, 0.2924], ["H", 0.045, 0.4589, 0.2071], ["H", 0.5286, 0.7157, 0.3702], ["H", 0.0116, 0.0169, 0.9152], ["H", 0.713, 0.6782, 0.854], ["H", 0.7921, 0.1174, 0.8702], ["H", 0.2712, 0.9785, 0.8795]]}, "structure_after_r2scan": {"lattice_angstrom": [[11.46, 0.0, 0.0], [-5.73, 9.924, 0.0], [0.0, 0.0, 25.66]], "sites_fractional": [["Mo", 0.1979, 0.7358, 0.0614], ["Se", 0.8643, 0.4026, 0.9951], ["Se", 0.8626, 0.4028, 0.1245], ["Mo", 0.3654, 0.0693, 0.0613], ["Se", 0.0332, 0.7367, 0.9963], ["Se", 0.0301, 0.7344, 0.1259], ["Mo", 0.1978, 0.2359, 0.061], ["Se", 0.8651, 0.9026, 0.9964], ["Se", 0.8642, 0.9021, 0.1259], ["Mo", 0.3641, 0.569, 0.0611], ["Se", 0.0302, 0.2348, 0.9962], ["Se", 0.031, 0.2359, 0.1256], ["Mo", 0.5311, 0.9023, 0.0609], ["Se", 0.1976, 0.5693, 0.9961], ["Se", 0.1967, 0.568, 0.1257], ["Mo", 0.5312, 0.4026, 0.0604], ["Se", 0.1986, 0.0682, 0.9973], ["Se", 0.1983, 0.0694, 0.126], ["Mo", 0.6975, 0.7358, 0.061], ["Se", 0.364, 0.4033, 0.9962], ["Se", 0.3648, 0.4022, 0.1256], ["Mo", 0.8645, 0.069, 0.0612], ["Se", 0.5305, 0.7353, 0.9962], ["Se", 0.531, 0.7358, 0.1258], ["Mo", 0.6978, 0.2361, 0.0603], ["Se", 0.3643, 0.9023, 0.9963], ["Se", 0.3651, 0.9025, 0.126], ["Mo", 0.8642, 0.5695, 0.06], ["Se", 0.531, 0.2352, 0.996], ["Se", 0.5323, 0.2368, 0.1255], ["Mo", 0.0313, 0.9019, 0.0615], ["Se", 0.6973, 0.5705, 0.9958], ["Se", 0.6979, 0.5689, 0.1253], ["Mo", 0.03, 0.4021, 0.0605], ["Se", 0.698, 0.0686, 0.9959], ["Se", 0.6979, 0.0699, 0.1256], ["O", 0.3756, 0.3638, 0.8122], ["Hf", 0.7782, 0.8017, 0.4049], ["Hf", 0.1699, 0.0278, 0.6377], ["Mg", 0.1975, 0.621, 0.3709], ["O", 0.5861, 0.5816, 0.5562], ["Hf", 0.8709, 0.9788, 0.6582], ["O", 0.6966, 0.626, 0.8201], ["O", 0.4535, 0.2779, 0.5301], ["O", 0.1854, 0.4857, 0.3148], ["O", 0.6848, 0.2695, 0.6803], ["Hf", 0.8028, 0.108, 0.3714], ["O", 0.229, 0.9049, 0.8498], ["O", 0.7922, 0.3981, 0.4192], ["O", 0.8433, 0.1699, 0.4435], ["O", 0.6255, 0.5725, 0.7228], ["O", 0.3499, 0.8859, 0.4993], ["O", 0.8394, 0.6604, 0.5765], ["O", 0.9328, 0.3027, 0.5316], ["Mg", 0.692, 0.1915, 0.7881], ["O", 0.454, 0.7167, 0.5069], ["O", 0.4842, 0.9299, 0.6493], ["O", 0.5295, 0.0434, 0.7392], ["Hf", 0.2058, 0.3535, 0.3619], ["O", 0.6412, 0.409, 0.3131], ["Hf", 0.562, 0.4841, 0.3694], ["O", 0.9277, 0.613, 0.4827], ["Hf", 0.1457, 0.7285, 0.4975], ["O", 0.7688, 0.625, 0.3778], ["O", 0.1707, 0.5625, 0.5057], ["Hf", 0.0795, 0.4582, 0.5734], ["O", 0.913, 0.7188, 0.8825], ["Hf", 0.6422, 0.793, 0.5248], ["Hf", 0.7084, 0.7546, 0.757], ["O", 0.1711, 0.5178, 0.7837], ["O", 0.6617, 0.8623, 0.4479], ["O", 0.4959, 0.2866, 0.3928], ["Hf", 0.4862, 0.8335, 0.7196], ["O", 0.7859, 0.2469, 0.3272], ["O", 0.5727, 0.1568, 0.5938], ["O", 0.3606, 0.2313, 0.8972], ["O", 0.8237, 0.1262, 0.6455], ["Mg", 0.6546, 0.039, 0.6028], ["O", 0.011, 0.7024, 0.7908], ["O", 0.0639, 0.0743, 0.6964], ["O", 0.3828, 0.4544, 0.4079], ["O", 0.8146, 0.141, 0.8352], ["Hf", 0.8309, 0.5373, 0.8452], ["O", 0.5976, 0.0259, 0.3863], ["O", 0.89, 0.257, 0.7535], ["Hf", 0.9433, 0.8632, 0.5515], ["O", 0.8166, 0.7878, 0.6868], ["O", 0.9789, 0.0171, 0.4921], ["Hf", 0.7758, 0.2856, 0.48], ["O", 0.5845, 0.1226, 0.4844], ["Hf", 0.0258, 0.3541, 0.8192], ["O", 0.1359, 0.7159, 0.421], ["O", 0.9337, 0.444, 0.8493], ["Hf", 0.9577, 0.6349, 0.6362], ["O", 0.9973, 0.551, 0.3428], ["O", 0.0979, 0.8775, 0.5093], ["O", 0.5274, 0.7099, 0.6661], ["O", 0.0948, 0.4043, 0.6533], ["O", 0.2937, 0.406, 0.7219], ["Mg", 0.3582, 0.5227, 0.7854], ["O", 0.7347, 0.5091, 0.6489], ["Hf", 0.1263, 0.654, 0.745], ["O", 0.2797, 0.2197, 0.6175], ["O", 0.7542, 0.8363, 0.597], ["Mg", 0.8904, 0.1171, 0.5104], ["Hf", 0.906, 0.3237, 0.6802], ["Hf", 0.4816, 0.1062, 0.6683], ["O", 0.307, 0.387, 0.501], ["O", 0.0615, 0.0264, 0.8828], ["O", 0.5878, 0.4882, 0.4539], ["Hf", 0.3273, 0.5274, 0.6623], ["Hf", 0.4247, 0.0819, 0.5301], ["Hf", 0.9802, 0.387, 0.3064], ["O", 0.163, 0.4579, 0.4141], ["O", 0.5916, 0.6828, 0.3658], ["O", 0.6733, 0.4269, 0.89], ["Hf", 0.5116, 0.316, 0.8492], ["O", 0.6999, 0.9872, 0.538], ["Hf", 0.2051, 0.2208, 0.8573], ["Hf", 0.0213, 0.8564, 0.8339], ["O", 0.2974, 0.6782, 0.6882], ["Mg", 0.6474, 0.2729, 0.3614], ["O", 0.1329, 0.3371, 0.8772], ["O", 0.8312, 0.9542, 0.3601], ["Hf", 0.6581, 0.6425, 0.6373], ["O", 0.7268, 0.9381, 0.7283], ["O", 0.4692, 0.4714, 0.6406], ["O", 0.1171, 0.6588, 0.5846], ["O", 0.5077, 0.1464, 0.826], ["O", 0.0045, 0.2379, 0.3425], ["O", 0.384, 0.3964, 0.3174], ["Mg", 0.8886, 0.067, 0.779], ["Mg", 0.2711, 0.8038, 0.6316], ["Hf", 0.5056, 0.8997, 0.445], ["O", 0.1945, 0.1913, 0.4109], ["O", 0.231, 0.0938, 0.7969], ["Hf", 0.3178, 0.5506, 0.4637], ["Mg", 0.7113, 0.3492, 0.6042], ["Hf", 0.9296, 0.6127, 0.4028], ["O", 0.3043, 0.0901, 0.4706], ["O", 0.9793, 0.838, 0.407], ["O", 0.9456, 0.5117, 0.7087], ["Hf", 0.6449, 0.4122, 0.7179], ["O", 0.1204, 0.7535, 0.6824], ["O", 0.093, 0.2126, 0.7881], ["Hf", 0.2408, 0.2138, 0.7358], ["Hf", 0.7282, 0.5535, 0.5095], ["O", 0.2857, 0.0327, 0.704], ["Hf", 0.108, 0.0051, 0.4458], ["O", 0.7003, 0.3897, 0.7889], ["O", 0.3197, 0.9985, 0.6035], ["O", 0.4577, 0.2633, 0.7178], ["O", 0.005, 0.0321, 0.5977], ["O", 0.5113, 0.7141, 0.7732], ["O", 0.2745, 0.4824, 0.5869], ["O", 0.0421, 0.8405, 0.613], ["O", 0.3177, 0.8225, 0.7653], ["O", 0.9702, 0.3859, 0.2306], ["Hf", 0.3871, 0.293, 0.4526], ["O", 0.886, 0.8914, 0.7958], ["Hf", 0.3521, 0.0083, 0.7826], ["O", 0.3817, 0.7242, 0.4091], ["O", 0.7262, 0.3867, 0.5312], ["Hf", 0.3863, 0.3839, 0.572], ["O", 0.9075, 0.4361, 0.6121], ["O", 0.7876, 0.7585, 0.4908], ["H", 0.3918, 0.3768, 0.2816], ["H", 0.7188, 0.4694, 0.2929], ["H", 0.0473, 0.4309, 0.2081], ["H", 0.5185, 0.7013, 0.3723], ["H", 0.0098, 0.0076, 0.9147], ["H", 0.7116, 0.6725, 0.8531], ["H", 0.7913, 0.1078, 0.8704], ["H", 0.2647, 0.9625, 0.8802]]}, "definitions": "The barrier for holes is the channel's valence edge less the insulator's, and that for electrons is the insulator's conduction edge less the channel's. By our own rule, the glass's valence edge passes over one filled level for every 20 anions, which in oxides usually puts it 0.2 to 0.7 eV under the highest, and with nitrogen can put it further. Its conduction edge passes over up to as many empty levels that are spread over fewer than ten atoms.", "run_times": ["r²SCAN and HSE06 on the channel in our DFT code, 2 runs (3 to 12 atoms): 10 to 58 s each on 16 vCPUs (AMD EPYC).", "melt, quench and vibrations of the glass with PET-MAD, 6 runs (98 atoms): 1,162 to 2,651 s each on 4 vCPUs (AMD EPYC, Intel Xeon).", "r²SCAN relaxation of the glass in our DFT code, 6 runs (98 atoms): 187 to 298 s each on 16 vCPUs (AMD EPYC).", "levels of the glass in our DFT code, once with HSE06 and twice with dielectric-dependent PBE0, 6 runs (98 atoms): 358 to 426 s each on 16 vCPUs (AMD EPYC).", "melt and quench of the film with PET-MAD, 16 runs (138 atoms): 1,072 to 2,748 s each on 4 vCPUs (AMD EPYC, Intel Xeon).", "relaxation of the sheet on the film with PET-MAD and D3, 16 runs (174 atoms): 331 to 861 s each on 4 vCPUs (AMD EPYC, Intel Xeon).", "r²SCAN+rVV10 relaxation of the stack in our DFT code, 16 runs (174 atoms): 94 to 286 s each on 16 vCPUs (AMD EPYC, Intel Xeon)."]}